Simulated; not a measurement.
{"formula": "Nb3S5", "space_group": "P1", "property": "surface energy and work function", "of": {"face": "(1 0 0)", "terminations": ["S, with S at 0.15 Å, Nb at 0.25 Å and S at 0.78 Å beneath it as cut", "NbS, with S at 0.16 Å and NbS at 0.68 Å beneath it as cut"]}, "method": {"name": "r²SCAN on a slab", "program": "dft", "known_error": "In our r²SCAN tests, work functions were 0.2 eV too low on average and up to 0.7 (37 faces of 16 crystals), and five elements' mean surface energies within 21% of measurement; compounds' are untested."}, "notes": ["The surface stress is rough: in our test on one face of a metal, it went from 0.8 to 1.9 N/m with the mesh and the thickness.", "The cut breaks 12.2 Nb–S (2.43 to 2.54 Å) and 9.8 Nb–Nb (3.25 to 3.40 Å) bonds per nm², for the two new faces together.", "The slab's two sides differ, so its energy and stress are their means, and any pair of numbers is in the order of the terminations.", "The slab is bare and stoichiometric. A learned potential (PET-OMat) chose its cut and starting positions, from which r²SCAN relaxed it, with its middle held. A reconstruction may have been missed, and no other thickness was tried."], "caution": "Some of these results are doubtful; see the notes after them.", "structure": {"cell": {"a": 7.903, "b": 8.895, "c": 9.233, "alpha": 93.97, "beta": 94.82, "gamma": 113.5}, "sites": [["Nb", "1a", 0, 0, 0], ["Nb", "1a", 0.0322, 0.8972, 0.5028], ["Nb", "1a", 0.1424, 0.3089, 0.6033], ["Nb", "1a", 0.234, 0.7053, 0.7025], ["Nb", "1a", 0.3404, 0.1043, 0.8012], ["Nb", "1a", 0.4364, 0.5033, 0.895], ["Nb", "1a", 0.5451, 0.9084, 0.002], ["Nb", "1a", 0.5922, 0.3946, 0.5972], ["Nb", "1a", 0.6395, 0.3035, 0.1061], ["Nb", "1a", 0.7407, 0.7069, 0.2005], ["Nb", "1a", 0.84, 0.1035, 0.2998], ["Nb", "1a", 0.9358, 0.5041, 0.4033], ["S", "1a", 0.0061, 0.0543, 0.733], ["S", "1a", 0.0451, 0.9532, 0.2487], ["S", "1a", 0.1079, 0.4531, 0.8308], ["S", "1a", 0.1325, 0.3571, 0.3421], ["S", "1a", 0.2093, 0.8547, 0.9333], ["S", "1a", 0.2298, 0.7527, 0.443], ["S", "1a", 0.3051, 0.2537, 0.0304], ["S", "1a", 0.3254, 0.1427, 0.5353], ["S", "1a", 0.4135, 0.657, 0.1258], ["S", "1a", 0.431, 0.567, 0.6347], ["S", "1a", 0.5103, 0.0508, 0.2306], ["S", "1a", 0.5321, 0.9546, 0.7403], ["S", "1a", 0.6034, 0.453, 0.3316], ["S", "1a", 0.6414, 0.3543, 0.8482], ["S", "1a", 0.7054, 0.8526, 0.4263], ["S", "1a", 0.7324, 0.7477, 0.9322], ["S", "1a", 0.806, 0.2518, 0.5299], ["S", "1a", 0.8384, 0.1701, 0.0402], ["S", "1a", 0.8998, 0.6494, 0.6337], ["S", "1a", 0.934, 0.5557, 0.1444]], "relaxed_in": "r²SCAN", "starting_structure": "a calculated one from the Materials Project", "slab": {"atoms": 64, "thickness_A": 14.4, "surface_cell": {"a": 8.89, "b": 9.23, "gamma": 94.0}}}, "values": {"mean_surface_energy_J_per_m2": 0.92, "work_function_eV": [5.14, 4.95], "mean_tensile_surface_stress_averaged_over_directions_N_per_m": 0.7, "outer_atoms_move_out_from_slab_middle_A": [{"S": 0.14}, {"S": 0.1, "Nb": -0.29}]}, "ground_state": {"method": "r²SCAN", "program": "dft", "energy_above_hull_meV_per_atom": 0, "magnetic_order": "none"}, "notes_on_the_results": {"notes": ["Relaxing moves S atoms by up to 2.0 Å, so the values are of a face that has rearranged, and may no longer end as it was cut.", "Another cut of this face gives 0.94 J/m², as the mean of its two sides.", "The remaining notes are on the crystal's structure and ground state.", "The ground state's bands, in r²SCAN, touch or overlap only slightly, and that functional can close a real gap."]}, "run_times": {"this_property": ["The learned potential PET-OMat, first guess at the structure, which DFT may not use (32 atoms): 10 s on 4 vCPUs (Intel Xeon).", "The learned potential PET-OMat, screening and relaxations of candidate slabs, 4 runs: from 55 s (at most 112 atoms, 1 face) to 3.6 min (at most 112 atoms, 12 faces) on 16 vCPUs, summing to 8.7 min.", "r²SCAN relaxation in a fixed cell, 6 runs (64 atoms, cell with vacuum): from 88 s (20 k-points, 5 steps) to 4.2 min (20 k-points, 13 steps) on 16 vCPUs, summing to 17 min.", "r²SCAN single point, 8 runs: from 88 s (64 atoms, 35 k-points, cell with vacuum) to 3.0 min (32 atoms, 420 k-points) on 16 vCPUs (AMD EPYC), summing to 18 min.", "r²SCAN single point (32 atoms, 385 k-points): 7 s on one H100 GPU.", "Together these used 12 vCPU-hours and 7 s of an H100.", "These runs were for 6 cuts of its faces together."]}}